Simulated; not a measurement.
{"material": "Pm-3m ZrIr₃(100) on P4₂/mnm CoGa₃(001)", "family": "joints between two conductors", "design": {"substrate": "CoGa3", "film": "ZrIr3", "fit": 1}, "method": "One abrupt interface between two stoichiometric slabs in vacuum, at 0 K, with the film strained to the substrate. Indices are on the axes of each space group's standard setting. Each crystal was relaxed beforehand in r²SCAN+rVV10 in VASP. The learned potential PET-MAD ranked its faces and endings, and with D3 chose the arrangement, and but for magnetic metals and some other magnets set the film's thinning and inner displacements and each slab's far face, which DFT holds as they are. r²SCAN+rVV10 in our DFT code (PAW, 480 eV, dipole correction) relaxed up to 6 Å on each side of the interface, and the same atoms of each slab alone, for up to three pairs of endings. The values are those of the pair with the highest work of separation less the cost of its two cuts, which is the potential's less what the bare slabs gain in DFT.", "check_against_measurements": {"summary": "The works were compared with published values for 30 pairs. The 6 pairs of solid elements, whose values rest on estimated surface energies, were 0.27 J/m² off (root mean square), but the 24 of a metal on a carbide, nitride or boride, mostly measured as liquid drops and then raised by 28% (the median by which the solid metals' calculated surface energies exceed their liquids' measured surface tensions), were 1.3 J/m² too high on average, and their differences hardly beat predicting none (1.15 against 1.26 J/m²). The work functions of 41 faces, nearly all of elements, were 0.31 eV off, and 0.11 eV too low on average. Works between other compounds, and the distance, are unchecked. About a fifth of the library was added after this comparison: most of its magnets, ordered alloys and semimetals, every crystal of over 24 atoms, and those with Pr, Nd or a noble gas.", "properties": {"work of separation": {"bar": "missed, with an error in a change of 1.18 J/m², against a bar of 0.45 and 1.44 for predicting no change", "least_change_taken_as_resolved": "1.45 J/m²"}, "contact potential": {"bar": "missed, with an error in a change of 0.41 eV, against a bar of 0.30 and 0.82 for predicting no change", "least_change_taken_as_resolved": "0.45 eV"}}}, "warnings": ["Nothing tests how far the two crystals would react in time, or whether this interface could be grown. Other faces, endings or oxygen contents can give very different values."], "substrate": {"formula": "CoGa3", "space_group": "P4_2/mnm", "lattice_lengths_A": [6.161, 6.161, 6.355], "face": "(001)", "cells_in_the_ending": 1, "outer_planes_before_relaxing": "Ga₄, Co₂Ga₂ at 1.6 Å", "on_the_relaxed_bare_face": "each element's outermost atom lies at a depth of 0.0 Å for Ga and 1.6 Å for Co", "bare_work_function_eV": 4.3}, "film": {"formula": "ZrIr3", "space_group": "Pm-3m", "lattice_lengths_A": [3.943, 3.943, 3.943], "face": "(100)", "cells_in_the_ending": 1, "outer_planes_before_relaxing": "Ir₂, ZrIr at 2.0 Å", "on_the_relaxed_bare_face": "each element's outermost atom lies at a depth of 0.0 Å for Ir and 1.9 Å for Zr", "note": "The lattice lengths are the unstrained crystal's, and the bare levels the strained film's.", "bare_work_function_eV": 5.13}, "fit": "5 cells of ZrIr₃(100) on 2 of CoGa₃(001), with [02-1] along [110], in 75.9 Å² and 124 atoms; the film is strained by −1.2% and −1.2% in the plane and +1.0% along its normal", "values": {"work_of_separation_J_per_m2": 4.87, "shortest_distance_across_A": 2.47, "contact_potential_eV": 0.83}, "standard_errors": {}, "definitions": {"work_of_separation_J_per_m2": "The energy to part the interface into two relaxed slabs, with the film still strained.", "shortest_distance_across_A": "The shortest distance between an atom of the substrate and one of the film.", "contact_potential_eV": "The film's work function less the substrate's, on the bare faces that join."}, "search": ["the learned potential PET-MAD, with D3's dispersion, relaxed 64 placings of 6 pairs of endings, and has a work of separation of 4.99 J/m² for this one", "CoGa₃ ends, before relaxing and in one cell of its face, in Ga₄, Co₂Ga₂ at 1.6 Å", "ZrIr₃ ends, before relaxing and in one cell of its face, in Ir₂, ZrIr at 2.0 Å"], "other_endings": ["in the same DFT with CoGa₃ ending in Ga₂, Co₂Ga₂ at 1.6 Å (the cut goes through a plane of Ga₄, and leaves it partly filled, with Ga₂), which ranks 0.24 J/m² behind: contact potential +0.97 eV and work of separation 4.66 J/m², with a bare work function of 4.15 eV for CoGa₃ and Ir–Ga nearest across (its joined cell's furthest atom, of Ga, moved 1.15 Å; less sure, for the start of a reaction or of mixing)", "in the same DFT with CoGa₃ ending in Co₂Ga₂, Ga₄ at 1.6 Å, which ranks 0.49 J/m² behind: contact potential +0.45 eV and work of separation 4.46 J/m², with a bare work function of 4.67 eV for CoGa₃ and Ir–Ga nearest across (its joined cell's furthest atom, of Ga, moved 1.55 Å; less sure, for a rearranged joined cell)"], "bonding": "shortest distance across 2.47 Å (Ir–Ga, the film's atom first); contacts within 1.17 times their covalent radii and 0.7 Å of both atoms' shortest: Ir–Ga 52.7 per nm² at 2.47–2.84 Å", "structure": {"cell_A": [[6.161, 6.161, 0.0], [-6.161, 6.161, 0.0], [0.0, 0.0, 36.0]], "symbols": "Co Co Ga Ga Ga Ga Ga Ga Co Co Ga Ga Ga Ga Ga Ga Co Co Ga Ga Ga Ga Ga Ga Co Co Ga Ga Ga Ga Ga Ga Co Co Ga Ga Ga Ga Ga Ga Co Co Ga Ga Ga Ga Ga Ga Co Co Ga Ga Ga Ga Ga Ga Co Co Ga Ga Ga Ga Ga Ga Zr Ir Ir Ir Zr Ir Ir Ir Zr Ir Ir Ir Zr Ir Ir Ir Zr Ir Ir Ir Zr Ir Ir Ir Zr Ir Ir Ir Zr Ir Ir Ir Zr Ir Ir Ir Zr Ir Ir Ir Zr Ir Ir Ir Zr Ir Ir Ir Zr Ir Ir Ir Zr Ir Ir Ir Zr Ir Ir Ir", "substrate_atoms": 64, "positions_from_the_learned_potential_A": [[5.24, 5.24, 6.93], [0.91, 0.92, 6.93], [0.01, 3.08, 6.55], [-3.09, 6.16, 6.55], [1.01, 5.15, 8.25], [-1.02, 7.18, 8.24], [-2.14, 10.18, 8.39], [-4.01, 8.3, 8.39], [-2.13, 8.29, 9.98], [2.13, 4.03, 9.98], [0.0, 3.07, 9.9], [-3.08, 6.16, 9.91], [2.15, 2.15, 11.52], [4.01, 4.01, 11.52], [-0.93, 7.09, 11.6], [0.93, 5.23, 11.6], [5.21, 5.21, 13.15], [0.96, 0.96, 13.15], [-0.0, 3.08, 13.17], [-3.08, 6.16, 13.06], [1.04, 5.31, 14.7], [-1.05, 7.03, 14.68], [3.95, 4.18, 14.84], [-3.93, 8.16, 14.83], [-2.12, 8.27, 16.29], [2.14, 4.05, 16.29], [0.01, 3.07, 16.0], [-3.07, 6.16, 17.44], [1.92, 2.38, 17.88], [-1.89, 9.95, 17.85], [-0.63, 7.37, 17.86], [0.63, 4.97, 17.84], [-0.92, 5.24, 6.93], [0.91, 7.08, 6.93], [0.01, 9.25, 6.55], [3.07, 6.16, 6.55], [1.01, 11.31, 8.25], [5.14, 7.18, 8.24], [-2.14, 4.02, 8.39], [2.15, 8.3, 8.39], [-2.13, 2.13, 9.98], [2.13, 10.19, 9.98], [0.0, 9.23, 9.9], [3.08, 6.16, 9.91], [2.15, 8.31, 11.52], [-2.15, 4.01, 11.52], [5.23, 7.09, 11.6], [0.93, 11.39, 11.6], [-0.95, 5.21, 13.15], [0.96, 7.12, 13.15], [-0.0, 9.24, 13.16], [3.08, 6.16, 13.07], [-5.12, 5.31, 14.69], [5.11, 7.03, 14.68], [-2.21, 4.18, 14.85], [2.23, 8.16, 14.82], [4.03, 8.28, 16.3], [-4.03, 4.05, 16.28], [0.01, 9.23, 15.98], [3.09, 6.16, 17.51], [1.91, 8.53, 17.85], [-1.89, 3.78, 17.88], [-0.61, 1.2, 17.84], [0.64, 11.12, 17.86], [-0.61, 7.4, 29.45], [0.63, 4.93, 29.4], [1.24, 6.78, 27.48], [-1.22, 5.55, 27.48], [-0.61, 7.4, 25.45], [0.62, 4.93, 25.49], [1.24, 6.78, 23.49], [-1.22, 5.55, 23.49], [-0.6, 7.39, 21.53], [0.62, 4.95, 21.48], [1.24, 6.78, 19.46], [-1.25, 5.55, 19.46], [3.09, 6.17, 29.45], [-1.84, 9.86, 29.4], [4.94, 5.55, 27.48], [2.48, 4.31, 27.48], [3.09, 6.17, 25.45], [-1.84, 9.86, 25.49], [4.94, 5.55, 23.49], [2.47, 4.32, 23.49], [3.09, 6.16, 21.51], [-1.85, 9.85, 21.48], [4.94, 5.54, 19.46], [2.46, 4.34, 19.51], [-1.84, 3.7, 29.45], [-0.6, 1.23, 29.4], [0.01, 3.08, 27.48], [3.71, 8.01, 27.48], [-1.84, 3.7, 25.45], [-0.61, 1.24, 25.49], [0.01, 3.08, 23.49], [3.71, 8.01, 23.49], [-1.84, 3.69, 21.51], [-0.6, 1.22, 21.48], [0.01, 3.08, 19.56], [3.72, 7.98, 19.51], [1.86, 2.47, 29.45], [-3.07, 6.16, 29.4], [-2.45, 8.01, 27.48], [-4.92, 6.78, 27.48], [1.85, 2.47, 25.45], [-3.07, 6.17, 25.49], [-2.46, 8.01, 23.49], [-4.92, 6.78, 23.49], [1.85, 2.48, 21.51], [-3.07, 6.16, 21.47], [-2.44, 8.0, 19.53], [-4.89, 6.78, 19.46], [0.63, 11.09, 29.45], [1.86, 8.63, 29.4], [-3.69, 4.32, 27.48], [0.01, 9.24, 27.48], [0.62, 11.09, 25.45], [1.86, 8.63, 25.49], [-3.69, 4.32, 23.49], [0.01, 9.24, 23.49], [0.61, 11.1, 21.53], [1.87, 8.64, 21.48], [-3.7, 4.33, 19.53], [0.01, 9.24, 19.57]], "relaxed_positions_A": [[5.24, 5.24, 6.93], [0.91, 0.92, 6.93], [0.01, 3.08, 6.55], [-3.09, 6.16, 6.55], [1.01, 5.15, 8.25], [-1.02, 7.18, 8.24], [-2.14, 10.18, 8.39], [-4.01, 8.3, 8.39], [-2.13, 8.29, 9.98], [2.13, 4.03, 9.98], [0.0, 3.07, 9.9], [-3.08, 6.16, 9.91], [2.15, 2.15, 11.52], [4.01, 4.01, 11.52], [-0.93, 7.09, 11.6], [0.93, 5.23, 11.6], [5.2, 5.19, 13.16], [0.96, 0.97, 13.16], [0.0, 3.08, 13.18], [-3.08, 6.16, 13.11], [1.02, 5.31, 14.72], [-1.04, 7.02, 14.7], [3.97, 4.17, 14.87], [-3.95, 8.16, 14.86], [-2.15, 8.25, 16.31], [2.16, 4.07, 16.3], [0.01, 3.08, 16.03], [-3.07, 6.16, 17.42], [1.9, 2.37, 17.87], [-1.89, 9.97, 17.84], [-0.6, 7.35, 17.85], [0.62, 4.98, 17.84], [-0.92, 5.24, 6.93], [0.91, 7.08, 6.93], [0.01, 9.25, 6.55], [3.07, 6.16, 6.55], [1.01, 11.31, 8.25], [5.14, 7.18, 8.24], [-2.14, 4.02, 8.39], [2.15, 8.3, 8.39], [-2.13, 2.13, 9.98], [2.13, 10.19, 9.98], [0.0, 9.23, 9.9], [3.08, 6.16, 9.91], [2.15, 8.31, 11.52], [-2.15, 4.01, 11.52], [5.23, 7.09, 11.6], [0.93, 11.39, 11.6], [-0.96, 5.19, 13.15], [0.96, 7.13, 13.16], [0.0, 9.24, 13.18], [3.08, 6.16, 13.14], [-5.12, 5.3, 14.7], [5.14, 7.01, 14.72], [-2.2, 4.17, 14.86], [2.2, 8.16, 14.86], [4.01, 8.25, 16.3], [-4.0, 4.08, 16.31], [0.01, 9.24, 16.0], [3.09, 6.16, 17.44], [1.9, 8.52, 17.84], [-1.88, 3.79, 17.87], [-0.6, 1.18, 17.84], [0.62, 11.14, 17.85], [-0.61, 7.4, 29.44], [0.63, 4.93, 29.39], [1.24, 6.78, 27.47], [-1.22, 5.54, 27.47], [-0.61, 7.4, 25.44], [0.62, 4.93, 25.48], [1.24, 6.78, 23.47], [-1.22, 5.54, 23.47], [-0.6, 7.39, 21.52], [0.62, 4.94, 21.47], [1.25, 6.78, 19.48], [-1.26, 5.55, 19.48], [3.09, 6.16, 29.44], [-1.84, 9.86, 29.39], [4.94, 5.55, 27.47], [2.48, 4.31, 27.47], [3.09, 6.16, 25.44], [-1.84, 9.86, 25.48], [4.94, 5.54, 23.47], [2.47, 4.32, 23.47], [3.09, 6.16, 21.5], [-1.84, 9.85, 21.47], [4.92, 5.55, 19.48], [2.45, 4.33, 19.49], [-1.84, 3.7, 29.44], [-0.6, 1.23, 29.39], [0.01, 3.08, 27.47], [3.71, 8.01, 27.47], [-1.84, 3.7, 25.44], [-0.61, 1.24, 25.48], [0.01, 3.08, 23.48], [3.71, 8.01, 23.47], [-1.85, 3.69, 21.5], [-0.6, 1.23, 21.47], [0.01, 3.08, 19.56], [3.73, 7.99, 19.49], [1.86, 2.47, 29.44], [-3.07, 6.16, 29.39], [-2.45, 8.01, 27.47], [-4.92, 6.78, 27.47], [1.86, 2.47, 25.44], [-3.07, 6.16, 25.48], [-2.46, 8.01, 23.47], [-4.92, 6.78, 23.47], [1.86, 2.48, 21.5], [-3.07, 6.16, 21.45], [-2.43, 8.0, 19.49], [-4.88, 6.77, 19.48], [0.63, 11.09, 29.44], [1.86, 8.62, 29.39], [-3.68, 4.32, 27.47], [0.01, 9.24, 27.47], [0.62, 11.09, 25.44], [1.86, 8.63, 25.48], [-3.69, 4.32, 23.47], [0.01, 9.24, 23.47], [0.61, 11.1, 21.52], [1.86, 8.64, 21.47], [-3.71, 4.33, 19.49], [0.01, 9.24, 19.56]], "largest_force_eV_per_A": 0.016}, "run_times": ["structure search with the learned potential PET-MAD and D3 (124 atoms): 377 s on 16 vCPUs (AMD EPYC).", "r²SCAN+rVV10 relaxation of a slab in our DFT code, 7 runs (60 to 124 atoms): 36 to 321 s each on 16 vCPUs (AMD EPYC).", "r²SCAN+rVV10 single point of a slab in our DFT code, 7 runs (60 to 124 atoms): 53 to 264 s each on 16 vCPUs (AMD EPYC, Intel Xeon)."]}